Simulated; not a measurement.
{"formula": "Tl3SBr", "space_group": "C2/m", "property": "spin–orbit splittings at the band edges", "method": {"name": "r²SCAN with spin–orbit coupling", "program": "dft", "known_error": "In our tests on 11 semiconductors with no atom heavier than tellurium, r²SCAN's split-off energies were typically 5% under the measured ones (in Carrier and Wei, arXiv:cond-mat/0403409), while its gaps are usually too narrow, and its spin splittings have had only one test against measurement (Sakano et al., arXiv:1205.3005)."}, "notes": ["The bands, and so the gap, were made self-consistent with spin–orbit coupling, with no atom moved.", "The crystal has an inversion, which with time reversal keeps every level twofold, so no band's spins are split.", "Coordinates of k are in the reciprocal axes of the conventional cell.", "The remaining notes are on the crystal's structure and ground state.", "Without spin–orbit coupling, a narrow gap in r²SCAN+rVV10 of a compound of Sb, Te, Hg or Tl can be too wide as well as too narrow.", "With spin–orbit coupling a gap in r²SCAN+rVV10 is usually too narrow, so it needn't be nearer the real one than the gap without."], "structure": {"cell": {"a": 12.4, "b": 4.191, "c": 12.447, "beta": 104.17}, "sites": [["Tl", "4i", 0.1065, 0, 0.176], ["Tl", "4i", 0.1277, 0, 0.6075], ["Tl", "4i", 0.3868, 0, 0.0745], ["S", "4i", 0.2277, 0, 0.8452], ["Br", "4i", 0.4291, 0, 0.631]], "relaxed_in": "r²SCAN+rVV10", "starting_structure": "a calculated one from the Alexandria database"}, "values": {"r²SCAN_gap_without_the_coupling_eV": 0.78, "r²SCAN_gap_with_the_coupling_eV": 0.67, "valence_top_at": "near k = (0.21, 0, −0.54)", "conduction_bottom_at": "near k = (0.67, 0.48, −0.5)", "valence_spin_splitting_meV": 0, "valence_spin_splitting_coefficient_α_eV_Å": 0, "conduction_spin_splitting_meV": 0, "conduction_spin_splitting_coefficient_α_eV_Å": 0}, "ground_state": {"method": "r²SCAN+rVV10", "program": "dft", "energy_above_hull_meV_per_atom": 59, "magnetic_order": "none"}, "notes_on_the_results": {"notes": ["Without the coupling, neither edge is a threefold level that lies clear of the other bands, so no split-off energy is given."]}, "run_times": {"this_property": ["r²SCAN single point, 2 runs (10 atoms): 8 s (36 k-points) and 20 s (120 k-points) on 4 vCPUs (Intel Xeon).", "r²SCAN single point with band energies, 3 runs (10 atoms, 80 k-points): from 8 s (bands at 47 k-points) to 14 s (bands at 141 k-points) on 16 vCPUs (Intel Xeon), summing to 30 s.", "r²SCAN+SOC single point with band energies (10 atoms, 81 k-points, with a search for the band edges over many further k-points): 20 s on 16 vCPUs (Intel Xeon).", "Together these used 15 vCPU-minutes."]}}